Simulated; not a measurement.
{"formula": "C14H9NOS", "space_group": "P2_1", "property": "electric field gradients and quadrupole couplings", "method": {"name": "r²SCAN+rVV10", "program": "dft", "known_error": "In our tests on 74 crystals, 83 quadrupole couplings of various elements lay typically 10% from the measured ones, and within 25% four times in five, though small ones can be far off."}, "notes": ["The gradients are for atoms at rest. Vzz is the tensor's principal value of largest size. A coupling is the size of eQVzz/h, for the isotope's tabulated quadrupole moment Q (Stone, IAEA, INDC(NDS)-0833, 2021). A site's number counts its element's sites in the structure's order.", "Our tests had no ²H, and no ¹⁴N in a molecule. Where water or a CH₃, NH₃ or NH₄ group turns, a measured coupling is an average, and can be far smaller.", "The remaining notes are on the crystal's structure and ground state.", "In a crystal of molecules, the gap in r²SCAN+rVV10 was typically 35 to 45% narrower than by G₀W₀ in our tests."], "caution": "Some of these results are doubtful; see the notes after them.", "values": {"sites": {"C1": {"Vzz_1e21_V_per_m2": 2.56, "asymmetry": 0.57}, "C2": {"Vzz_1e21_V_per_m2": 3.01, "asymmetry": 0.26}, "C3": {"Vzz_1e21_V_per_m2": 3.31, "asymmetry": 0.12}, "C4": {"Vzz_1e21_V_per_m2": 3.56, "asymmetry": 0.55}, "C5": {"Vzz_1e21_V_per_m2": 2.85, "asymmetry": 0.21}, "C6": {"Vzz_1e21_V_per_m2": -2.56, "asymmetry": 0.24}, "C7": {"Vzz_1e21_V_per_m2": 3.33, "asymmetry": 0.08}, "C8": {"Vzz_1e21_V_per_m2": -2.23, "asymmetry": 0.35}, "C9": {"Vzz_1e21_V_per_m2": 2.95, "asymmetry": 0.14}, "C10": {"Vzz_1e21_V_per_m2": 3.4, "asymmetry": 0.33}, "C11": {"Vzz_1e21_V_per_m2": -3.68, "asymmetry": 0.06}, "C12": {"Vzz_1e21_V_per_m2": 3.02, "asymmetry": 0.21}, "C13": {"Vzz_1e21_V_per_m2": 3.44, "asymmetry": 0.0}, "C14": {"Vzz_1e21_V_per_m2": 3.1, "asymmetry": 0.06}, "H1": {"Vzz_1e21_V_per_m2": 2.85, "asymmetry": 0.06, "isotope": "2H", "quadrupole_coupling_size_MHz": 0.197, "highest_NQR_line_MHz": 0.151}, "H2": {"Vzz_1e21_V_per_m2": 2.86, "asymmetry": 0.07, "isotope": "2H", "quadrupole_coupling_size_MHz": 0.198, "highest_NQR_line_MHz": 0.152}, "H3": {"Vzz_1e21_V_per_m2": 2.83, "asymmetry": 0.04, "isotope": "2H", "quadrupole_coupling_size_MHz": 0.195, "highest_NQR_line_MHz": 0.148}, "H4": {"Vzz_1e21_V_per_m2": 2.83, "asymmetry": 0.07, "isotope": "2H", "quadrupole_coupling_size_MHz": 0.195, "highest_NQR_line_MHz": 0.15}, "H5": {"Vzz_1e21_V_per_m2": 2.9, "asymmetry": 0.06, "isotope": "2H", "quadrupole_coupling_size_MHz": 0.201, "highest_NQR_line_MHz": 0.154}, "H6": {"Vzz_1e21_V_per_m2": 2.82, "asymmetry": 0.07, "isotope": "2H", "quadrupole_coupling_size_MHz": 0.195, "highest_NQR_line_MHz": 0.149}, "H7": {"Vzz_1e21_V_per_m2": 2.78, "asymmetry": 0.08, "isotope": "2H", "quadrupole_coupling_size_MHz": 0.192, "highest_NQR_line_MHz": 0.148}, "H8": {"Vzz_1e21_V_per_m2": 2.85, "asymmetry": 0.04, "isotope": "2H", "quadrupole_coupling_size_MHz": 0.197, "highest_NQR_line_MHz": 0.15}, "H9": {"Vzz_1e21_V_per_m2": 2.87, "asymmetry": 0.05, "isotope": "2H", "quadrupole_coupling_size_MHz": 0.198, "highest_NQR_line_MHz": 0.151}, "O": {"Vzz_1e21_V_per_m2": -15.0, "asymmetry": 0.11, "isotope": "17O", "quadrupole_coupling_size_MHz": 9.31, "highest_NQR_line_MHz": 2.79}, "N": {"Vzz_1e21_V_per_m2": -8.24, "asymmetry": 0.08, "Vzz_axis": "towards a neighbouring C", "isotope": "14N", "quadrupole_coupling_size_MHz": 4.07, "highest_NQR_line_MHz": 3.14}, "S": {"Vzz_1e21_V_per_m2": 18.1, "asymmetry": 0.98, "isotope": "33S", "quadrupole_coupling_size_MHz": 30.4, "highest_NQR_line_MHz": 17.5}}}, "structure": {"cell": {"a": 7.477, "b": 7.291, "c": 10.582, "beta": 107.21}, "sites": [["C", "2a", 0.015, 0, 0.2234], ["C", "2a", 0.0361, 0.8835, 0.0154], ["C", "2a", 0.066, 0.4098, 0.8967], ["C", "2a", 0.101, 0.52, 0.6847], ["C", "2a", 0.1458, 0.5578, 0.3381], ["C", "2a", 0.1703, 0.6447, 0.4595], ["C", "2a", 0.1982, 0.0655, 0.2531], ["C", "2a", 0.2202, 0.9493, 0.0462], ["C", "2a", 0.2873, 0.5673, 0.2775], ["C", "2a", 0.3015, 0.0417, 0.1652], ["C", "2a", 0.3253, 0.9178, 0.956], ["C", "2a", 0.3328, 0.7447, 0.5186], ["C", "2a", 0.4499, 0.6652, 0.3363], ["C", "2a", 0.4714, 0.7553, 0.4559], ["H", "2a", 0.0241, 0.311, 0.0767], ["H", "2a", 0.0175, 0.4827, 0.2931], ["H", "2a", 0.2087, 0.3605, 0.9189], ["H", "2a", 0.2634, 0.1339, 0.3462], ["H", "2a", 0.2719, 0.4986, 0.1841], ["H", "2a", 0.3488, 0.8147, 0.6117], ["H", "2a", 0.4442, 0.0906, 0.189], ["H", "2a", 0.4048, 0.3377, 0.5016], ["H", "2a", 0.4412, 0.1742, 0.7118], ["O", "2a", 0.2594, 0.4614, 0.711], ["N", "2a", 0.4085, 0.89, 0.8814], ["S", "2a", 0.0125, 0.1365, 0.4665]], "relaxed_in": "r²SCAN+rVV10", "starting_structure": "a measured one from the Crystallography Open Database"}, "ground_state": {"method": "r²SCAN+rVV10", "program": "dft", "energy_above_hull_meV_per_atom": 245, "magnetic_order": "none"}, "notes_on_the_results": {"notes": ["Among the atoms of N, Vzz lies along 2 different directions.", "By Löwdin's projections, N's p orbital along the axis of Vzz holds 1.49 electrons, and the two across it 1.11 each on average. These counts move charge from anions to cations, so they compare only between sites with like neighbours, and to about 0.03 electron. In our tests such counts followed large changes of a gradient, but not always those of about 10%.", "Where the asymmetry is near 1, Vzz's sign and axis say little.", "The remaining notes are on the crystal's structure and ground state.", "Its volume ends 8% smaller and its cell's b ends 7% shorter than in the measured structure from which it began. The calculation leaves out thermal and zero-point expansion."]}, "run_times": {"this_property": ["r²SCAN+rVV10 single point with electric field gradients (52 atoms, 72 k-points): 17 s on 16 vCPUs (AMD EPYC).", "r²SCAN+rVV10 single point (52 atoms, 72 k-points): 44 s on 16 vCPUs (AMD EPYC).", "Together these used 16 vCPU-minutes."]}}